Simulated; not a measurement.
{"formula": "Mn2CoB2", "space_group": "Cmmm", "property": "plasma frequency and Fermi velocity", "method": {"name": "r²SCAN", "program": "The DFT code and BoltzTraP2 26.3.1", "known_error": "In our tests on 28 metals, its plasma frequencies missed the measured ones by 13% in the median and were mostly too high, most of all in the magnets Fe and FeSn, at 1.7 and 2.6 times the measured."}, "notes": ["BoltzTraP2 interpolated the bands from 1836 irreducible k-points. The sums over the Fermi surface are at 300 K, without spin–orbit coupling. The plasma frequency is Drude's, unscreened. All electrons are taken to have one mean free path λ, which isn't calculated. Correlations that make electrons heavier are left out.", "These are the figures of the magnetic order that is given, and can change much with that order.", "The remaining notes are on the crystal's structure and ground state.", "r²SCAN puts the magnetic metals Cr, Fe and Co too low in energy beside many of their compounds, so one that has been made can seem unstable, most of all where that element is among its competing phases.", "r²SCAN can give a metal moments that are too large, or that the real one lacks, and can choose the wrong order."], "values": {"plasma_frequency_eV": 4.52, "rms_fermi_velocity_1e5_m_per_s": 4.61, "resistivity_times_mean_free_path_1e-16_ohm_m2": 11.8, "lowest_plasma_frequency_eV": 4.23, "highest_plasma_frequency_eV": 4.87, "resistivity_times_mean_free_path_along_best_axis_1e-16_ohm_m2": 10.5, "resistivity_times_mean_free_path_along_worst_axis_1e-16_ohm_m2": 13.0, "spin_polarisation_of_current_percent": 59}, "structure": {"cell": {"a": 2.936, "b": 10.556, "c": 2.962}, "sites": [["Mn", "4i", 0, 0.1372, 0], ["Co", "2c", 0.5, 0, 0.5], ["B", "4j", 0, 0.2957, 0.5]], "relaxed_in": "r²SCAN", "starting_structure": "a calculated one from the Open Quantum Materials Database"}, "ground_state": {"method": "r²SCAN", "program": "dft", "energy_above_hull_meV_per_atom": 39, "magnetic_order": "ferromagnetic"}, "notes_on_the_results": {"notes": ["The plasma frequency is 4.87 eV along c, 4.44 along a and 4.23 along b, with a root mean square of 4.52.", "The resistivity times λ is 10.5 × 10⁻¹⁶ Ω m² along c, 12.0 along a and 13.0 along b, with a harmonic mean of 11.8.", "The mean plasma frequency is 4.04 eV for the majority spin and 2.04 eV for the minority spin, which add in squares. In these sums the two spins have 0.26 and 0.08 states per eV and atom, with root-mean-square velocities of 4.68 and 4.36 × 10⁵ m/s. With one relaxation time, the current's spin polarisation is 59%, in favour of the majority spin."]}, "run_times": {"this_property": ["r²SCAN single point with band energies, 6 runs (5 atoms, 1,944 k-points, spin-polarised): from 11 s (bands at 320 k-points) to 16 s (bands at 918 k-points) on 16 vCPUs (AMD EPYC), summing to 79 s.", "BoltzTraP2, band interpolation and Boltzmann transport, 3 runs (5 atoms, 9 bands): from 10 s (302 irreducible k-points) to 22 s (1,836 irreducible k-points) on 4 vCPUs (Intel Xeon), summing to 43 s.", "Together these used 24 vCPU-minutes."]}}